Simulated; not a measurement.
{"material": "amorphous Nb₀.₆Al₀.₄O₂.₁ on GaN", "family": "amorphous insulators on GaN and silicon carbide", "design": {"channel": "GaN", "host": "Nb", "guest": "Al", "share": 0.4, "nitrogen": 0}, "what": "one cell of amorphous Nb₀.₆Al₀.₄O₂.₁", "formula": "Al14Nb20O71", "method": "Quenched from the melt with the learned potential PET-MAD, which also gave the vibrations, and relaxed with its cell in r²SCAN (our DFT code). The gap with vibrations is from one snapshot, so its difference from the gap at rest is noisy. A gap is at Γ. It passes over one filled level for every 20 anions, and up to as many empty ones that are spread over fewer than ten atoms. The number of empty levels that are passed over is 2 in r²SCAN, 2 in HSE06, and in dielectric-dependent PBE0 2 at rest and 4 in the snapshot. So those four gaps may not all end on the same level. With 2 empty levels passed over in each, and the same filled ones, the gaps would be 3.82, 4.91, 6.04 and 5.78 eV. Our DFT code is version 0.2.0, and VASP is version 6.6.1, in our patched build r10. PET-MAD gives forces in two ways, as the gradient of its energy and by a quicker direct prediction, which needn't agree with it. This cell was quenched with the gradient, and the glasses in the method's own check against measurements with the direct forces. The optical permittivity is from r²SCAN in VASP.", "check_against_measurements": {"summary": "Barriers for holes were compared with 18 photoemission values from three groups, mostly of simple oxides on GaN. A change of insulator within one group's values was 0.63 eV off, against 1.03 eV for predicting no change, but among the metal oxides alone it was hardly better than predicting no change. Barriers for electrons failed the same check (1.6 eV off, no better than no change), and oxynitrides, the interface's own dipole and the other properties are unchecked.", "properties": {"barrier for holes": {"bar": "missed, with an error in a change of 0.63 eV, where 0.5 was allowed and predicting no change gives 1.03", "least_change_taken_as_resolved": "0.65 eV"}}, "failed": {"barrier for electrons": "an error in a change of 1.63 eV, against a bar of 0.50 and 1.60 for predicting no change"}}, "known_limit": "Against 12 measured cases on GaN and SiC, ten of this method's conduction edges were within about 0.8 eV, as often high as low. MgO's was about 3 eV too low, and that of an oxide of Al and Ti 1.5 eV too high. So a change in the barrier for electrons between insulators was no better than predicting none.", "caveats": ["By our own rule, a cell is partly crystallised if its cations' strongest Bragg peak is over half a perfect crystal's. Glassy ones have 0.15 to 0.4 of it, and some lie between.", "The hybrid's gaps of these glasses can miss those of real films by about 2 eV either way. Silica's is 9.9 eV against a measured 8.9 (Afanas'ev and Stesmans, 2000), and MgO's barriers on GaN are 2.3 eV for holes and 0.1 for electrons, against a measured 1.2 and 2.8 (Supardan and colleagues, 2019)."], "quench_ps": 13.8, "partly_crystallised": false, "density_g_cm3": 3.661, "optical_permittivity_zz": 3.474, "gap_ev": {"r2scan": 3.821, "hse06": 4.912, "dielectric_dependent_pbe0": 6.04, "dielectric_dependent_pbe0_with_vibrations": 5.929}, "cations": {"Al": {"anions_around": 4.429, "median_bond_angstrom": 1.783}, "Nb": {"anions_around": 5.3, "median_bond_angstrom": 1.926}}, "largest_force_left_ev_angstrom": 0.027, "structure_from_learned_potential": {"lattice_angstrom": [[11.555, 0.0, 0.0], [0.0, 11.555, 0.0], [0.0, 0.0, 11.555]], "sites_fractional": [["O", 0.6157, 0.7667, 0.1947], ["O", 0.9564, 0.3538, 0.9957], ["O", 0.8914, 0.9175, 0.6667], ["O", 0.8488, 0.0232, 0.4501], ["O", 0.6769, 0.9952, 0.0388], ["O", 0.0434, 0.8157, 0.2643], ["O", 0.6819, 0.9137, 0.7884], ["O", 0.1293, 0.4601, 0.3569], ["Nb", 0.7719, 0.6857, 0.1507], ["O", 0.1191, 0.8912, 0.0809], ["Nb", 0.4787, 0.4945, 0.412], ["O", 0.9359, 0.7393, 0.0947], ["O", 0.68, 0.4032, 0.9213], ["Nb", 0.0913, 0.9157, 0.6777], ["Nb", 0.3135, 0.9206, 0.1146], ["O", 0.9536, 0.6743, 0.5007], ["Al", 0.2813, 0.093, 0.3202], ["O", 0.0764, 0.7519, 0.7035], ["O", 0.7908, 0.8651, 0.1883], ["O", 0.263, 0.2612, 0.5962], ["Al", 0.748, 0.4587, 0.334], ["Al", 0.3191, 0.0131, 0.8133], ["Nb", 0.563, 0.4041, 0.8038], ["O", 0.8562, 0.5561, 0.0293], ["O", 0.311, 0.597, 0.8466], ["O", 0.9454, 0.0047, 0.0286], ["Nb", 0.9452, 0.9228, 0.1645], ["O", 0.7707, 0.2206, 0.0232], ["O", 0.8683, 0.7631, 0.8683], ["O", 0.6291, 0.9962, 0.305], ["Al", 0.8886, 0.0699, 0.6777], ["O", 0.2802, 0.6699, 0.6152], ["O", 0.4967, 0.5901, 0.5406], ["O", 0.1828, 0.6234, 0.1687], ["Nb", 0.1202, 0.6734, 0.5634], ["O", 0.5429, 0.5575, 0.8016], ["Al", 0.5674, 0.0697, 0.7076], ["O", 0.4805, 0.7546, 0.7131], ["O", 0.0631, 0.9617, 0.8278], ["Al", 0.802, 0.8301, 0.7493], ["O", 0.1021, 0.2866, 0.1887], ["O", 0.2738, 0.8584, 0.2594], ["O", 0.1562, 0.0165, 0.3732], ["Nb", 0.955, 0.6451, 0.9271], ["Nb", 0.7984, 0.6725, 0.514], ["Al", 0.2082, 0.5742, 0.3095], ["Al", 0.0932, 0.7396, 0.1271], ["O", 0.1112, 0.6751, 0.9752], ["O", 0.2618, 0.2376, 0.3632], ["O", 0.3962, 0.436, 0.6813], ["Nb", 0.3899, 0.2109, 0.5073], ["O", 0.7209, 0.801, 0.4391], ["Nb", 0.7009, 0.9619, 0.4433], ["Nb", 0.2766, 0.5867, 0.0001], ["O", 0.9172, 0.3797, 0.6435], ["O", 0.5508, 0.7731, 0.9368], ["O", 0.7729, 0.3967, 0.1902], ["O", 0.3068, 0.0708, 0.1744], ["O", 0.1469, 0.3615, 0.7891], ["O", 0.0253, 0.2314, 0.4107], ["O", 0.9754, 0.5337, 0.818], ["O", 0.4266, 0.5623, 0.0609], ["Nb", 0.4111, 0.6137, 0.6892], ["Al", 0.1, 0.0027, 0.9682], ["O", 0.9588, 0.044, 0.2667], ["O", 0.4668, 0.9812, 0.7884], ["O", 0.2671, 0.9745, 0.9522], ["O", 0.0261, 0.072, 0.5992], ["O", 0.6529, 0.6114, 0.0694], ["O", 0.7985, 0.1752, 0.6131], ["Al", 0.0364, 0.4395, 0.7152], ["Nb", 0.2967, 0.3111, 0.7532], ["O", 0.7554, 0.5205, 0.4881], ["O", 0.4776, 0.9, 0.119], ["O", 0.8675, 0.0946, 0.8252], ["O", 0.4802, 0.1748, 0.6351], ["O", 0.8029, 0.6046, 0.2817], ["O", 0.4324, 0.3321, 0.8648], ["Nb", 0.011, 0.0784, 0.4271], ["O", 0.4755, 0.3345, 0.4439], ["O", 0.3351, 0.7509, 0.0459], ["Nb", 0.7823, 0.3294, 0.5747], ["O", 0.1835, 0.692, 0.4041], ["Nb", 0.7973, 0.3855, 0.037], ["O", 0.6339, 0.1487, 0.8225], ["O", 0.2462, 0.95, 0.6944], ["O", 0.6497, 0.3691, 0.6647], ["O", 0.6232, 0.0048, 0.5759], ["O", 0.7648, 0.7073, 0.6637], ["Nb", 0.5064, 0.7132, 0.0724], ["Al", 0.1345, 0.3165, 0.3369], ["Nb", 0.7435, 0.0936, 0.9276], ["Al", 0.1582, 0.8448, 0.3642], ["O", 0.1024, 0.5232, 0.6096], ["Al", 0.5456, 0.851, 0.8077], ["O", 0.104, 0.8577, 0.5108], ["O", 0.1226, 0.1572, 0.982], ["O", 0.6007, 0.5001, 0.3152], ["O", 0.3912, 0.0731, 0.425], ["O", 0.2149, 0.4297, 0.0113], ["Al", 0.6321, 0.9244, 0.1681], ["O", 0.7718, 0.3259, 0.4141], ["Nb", 0.1059, 0.3046, 0.034], ["O", 0.357, 0.5413, 0.3252], ["O", 0.2955, 0.1621, 0.805]]}, "structure_after_r2scan": {"lattice_angstrom": [[11.446, 0.084, -0.095], [0.084, 11.651, 0.104], [-0.095, 0.104, 11.469]], "sites_fractional": [["O", 0.616, 0.7673, 0.1956], ["O", 0.9594, 0.3605, 0.9879], ["O", 0.8908, 0.9181, 0.6646], ["O", 0.8484, 0.0207, 0.4456], ["O", 0.684, 0.9935, 0.0369], ["O", 0.044, 0.8182, 0.2622], ["O", 0.6766, 0.9149, 0.7749], ["O", 0.121, 0.458, 0.3519], ["Nb", 0.7743, 0.6871, 0.1533], ["O", 0.1171, 0.8943, 0.0795], ["Nb", 0.4814, 0.4908, 0.4173], ["O", 0.9358, 0.741, 0.0929], ["O", 0.6782, 0.4007, 0.927], ["Nb", 0.0922, 0.9128, 0.6755], ["Nb", 0.3137, 0.9221, 0.1152], ["O", 0.9484, 0.6817, 0.4993], ["Al", 0.2811, 0.0938, 0.3227], ["O", 0.0753, 0.7503, 0.7041], ["O", 0.7914, 0.8629, 0.1918], ["O", 0.265, 0.2699, 0.5953], ["Al", 0.7489, 0.4599, 0.3364], ["Al", 0.3183, 0.0129, 0.8119], ["Nb", 0.5595, 0.4005, 0.8051], ["O", 0.8605, 0.5569, 0.0318], ["O", 0.3143, 0.5978, 0.848], ["O", 0.9394, 0.0061, 0.0216], ["Nb", 0.9437, 0.9237, 0.1614], ["O", 0.7833, 0.2224, 0.0295], ["O", 0.8634, 0.7656, 0.8685], ["O", 0.6263, 0.0004, 0.299], ["Al", 0.8895, 0.0692, 0.6752], ["O", 0.2786, 0.6634, 0.615], ["O", 0.5014, 0.586, 0.5451], ["O", 0.1848, 0.6263, 0.17], ["Nb", 0.1162, 0.6708, 0.5642], ["O", 0.5445, 0.5543, 0.8071], ["Al", 0.5762, 0.0628, 0.7126], ["O", 0.4784, 0.7541, 0.7116], ["O", 0.0642, 0.9616, 0.8245], ["Al", 0.7996, 0.8305, 0.744], ["O", 0.1036, 0.2873, 0.182], ["O", 0.2766, 0.8566, 0.2613], ["O", 0.1553, 0.0164, 0.372], ["Nb", 0.9536, 0.6464, 0.926], ["Nb", 0.7925, 0.6715, 0.5117], ["Al", 0.2034, 0.5709, 0.3115], ["Al", 0.0946, 0.7425, 0.1246], ["O", 0.1113, 0.6779, 0.9735], ["O", 0.2599, 0.2369, 0.3638], ["O", 0.4005, 0.434, 0.6866], ["Nb", 0.392, 0.2098, 0.5108], ["O", 0.7126, 0.8021, 0.4376], ["Nb", 0.698, 0.9629, 0.4397], ["Nb", 0.2773, 0.5876, 0.0021], ["O", 0.9179, 0.371, 0.6507], ["O", 0.5531, 0.7744, 0.9358], ["O", 0.7771, 0.4014, 0.1927], ["O", 0.3035, 0.0695, 0.1759], ["O", 0.146, 0.3616, 0.7978], ["O", 0.0208, 0.2307, 0.4039], ["O", 0.9723, 0.5386, 0.815], ["O", 0.4292, 0.5654, 0.0669], ["Nb", 0.4137, 0.6124, 0.6917], ["Al", 0.0971, 0.0062, 0.9649], ["O", 0.9564, 0.0448, 0.2598], ["O", 0.4665, 0.981, 0.7904], ["O", 0.2662, 0.9766, 0.9518], ["O", 0.0265, 0.0697, 0.5953], ["O", 0.6566, 0.6151, 0.069], ["O", 0.7953, 0.173, 0.6094], ["Al", 0.0337, 0.4393, 0.7192], ["Nb", 0.297, 0.3098, 0.7558], ["O", 0.7575, 0.5177, 0.4931], ["O", 0.4788, 0.9039, 0.1149], ["O", 0.8727, 0.098, 0.8217], ["O", 0.481, 0.1713, 0.642], ["O", 0.8052, 0.6059, 0.2877], ["O", 0.4318, 0.324, 0.8694], ["Nb", 0.0087, 0.0788, 0.4222], ["O", 0.4813, 0.3308, 0.448], ["O", 0.335, 0.7541, 0.046], ["Nb", 0.7811, 0.328, 0.5774], ["O", 0.1777, 0.6883, 0.4041], ["Nb", 0.8002, 0.3882, 0.0389], ["O", 0.641, 0.1446, 0.8279], ["O", 0.2481, 0.9472, 0.6928], ["O", 0.6479, 0.3671, 0.6677], ["O", 0.6214, 0.0091, 0.5698], ["O", 0.7631, 0.708, 0.6618], ["Nb", 0.5065, 0.7157, 0.0723], ["Al", 0.131, 0.3157, 0.3323], ["Nb", 0.7575, 0.0971, 0.9349], ["Al", 0.1603, 0.8426, 0.3639], ["O", 0.0964, 0.5213, 0.6094], ["Al", 0.5436, 0.8499, 0.8045], ["O", 0.1084, 0.8559, 0.5103], ["O", 0.1192, 0.1582, 0.9791], ["O", 0.5999, 0.5035, 0.3163], ["O", 0.3923, 0.0732, 0.4298], ["O", 0.2181, 0.4337, 0.0142], ["Al", 0.6331, 0.9248, 0.1656], ["O", 0.7699, 0.3262, 0.4156], ["Nb", 0.1092, 0.3066, 0.0263], ["O", 0.3525, 0.5348, 0.3348], ["O", 0.29, 0.16, 0.8011]]}, "run_times": ["r²SCAN and HSE06 on the channel's crystal in our DFT code (4 atoms): 11 s on 16 vCPUs (Intel Xeon).", "melt and quench of the insulator on the channel with PET-MAD, 10 runs (289 atoms): 670 to 1,972 s each on 16 vCPUs (AMD EPYC, Intel Xeon).", "r²SCAN relaxation of the stack in our DFT code, 10 runs (379 atoms): 391 to 1,226 s each on 16 vCPUs (AMD EPYC, Intel Xeon).", "melt, quench and vibrations of the glass with PET-MAD, on its energy's gradient, 6 runs (105 atoms): 3,026 to 4,786 s each on 4 vCPUs (AMD EPYC).", "r²SCAN relaxation of the glass in our DFT code, 6 runs (105 atoms): 256 to 682 s each on 16 vCPUs (AMD EPYC, Intel Xeon).", "levels of the glass in our DFT code, once with HSE06 and twice with dielectric-dependent PBE0, 6 runs (105 atoms): 210 to 776 s each on 16 vCPUs (AMD EPYC, Intel Xeon)."]}